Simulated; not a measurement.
{"formula": "C4H6Cl4Cu4N4", "space_group": "P2_1/c", "property": "relaxed structure and formation energy", "method": {"name": "r²SCAN+rVV10", "program": "dft", "known_error": "On molecular and organic crystals with hydrogen in our tests, none with a Hubbard U, it put 14 formation energies 0.1 eV per atom below their measured enthalpies, and made volumes 5% too small, on average. Its competing phases and elements may have used any of our builds. Put on one zero, their energies agreed within 0.13 meV per atom in nine of ten, but about one magnetic run in fifty ended in another state."}, "notes": ["The hull is built from a list of measured and predicted phases of these elements, in the same method. Most of those were relaxed by a learned potential and then loosely by DFT, which in a few left the potential's cell as it was.", "In our tests the cohesive energies of 22 transition metals missed by 0.4 eV per atom on average, and a compound carries its elements' errors in proportion.", "The formation energy leaves out zero-point energy, which matters with so much hydrogen.", "An organic compound can lie far above the hull and still keep, since its bonds change only over high barriers.", "The groups are judged by their atoms' distances, and leave out bonds to metals.", "A label such as Cu1 counts that element's sites, in the structure's order.", "The formation energy is relative to fcc Cu, graphite, N₂ molecules, H₂ molecules and Cl₂ molecules.", "Our list of phases has no other structure of this formula, so none was compared.", "r²SCAN binds monovalent Cu in halides too weakly against divalent Cu and the metal, by 0.3 to 0.5 eV for each Cu atom in our tests against measurement. So it makes the real CuCl, CuBr and CuI unstable, and halides with less Cu too stable.", "r²SCAN+rVV10 puts Cu's and Ag's filled d levels too high, so such a compound's gap is typically 0.6 to 1.1 eV too narrow, and can close."], "caution": "Some of these results are doubtful; see the notes after them.", "values": {"formation_energy_eV_per_atom": -0.216, "energy_above_hull_meV_per_atom": 222, "cohesive_energy_eV_per_atom": 4.12, "band_gap_eV": 0.48, "gap_is_direct": false, "least_direct_gap_eV": 0.53, "density_g_per_cm3": 3.03, "volume_Å3_per_atom": 12.59, "magnetic_order": "none", "covalent_groups_of_non_metals_per_formula_unit": {"C4H6N4": 1}, "dimensions_of_bonding": 3, "is_polar": false, "nearest_neighbours_Å": {"C–H": 1.09, "C–N": 1.34, "Cu–N": 1.91, "Cu–Cl": 2.26}, "neighbours": {"Cu1 and Cu2": "1 N at 1.91 to 1.92 Å and 3 Cl at 2.26 to 2.43 Å [CuNCl₃, with angles of 93 to 135°]", "C1": "3 H at 1.09 Å and 1 C at 1.48 Å", "C2": "2 N at 1.34 Å (124° apart) and 1 C at 1.48 Å", "N1 and N2": "1 C at 1.34 Å, 1 N at 1.36 Å (C–N–N 118°) and 1 Cu at 1.91 to 1.92 Å", "H1, H2 and H3": "1 C at 1.09 Å", "Cl1": "3 Cu (1 at 2.26, 1 at 2.34 and 1 at 2.35 Å)", "Cl2": "3 Cu (1 at 2.26, 1 at 2.42 and 1 at 2.43 Å)"}, "shortest_distances_of_other_pairs_Å": {"Cu–Cu": 3.1}, "lowest_mixture_of_other_formulas": [{"formula": "NH4Cl", "space_group": "P-43m", "share_of_atoms": 0.409, "formation_energy_eV_per_atom": -0.706, "structure_is_from": "the Materials Project"}, {"formula": "Cu3Cl4", "space_group": "I-42m", "share_of_atoms": 0.199, "formation_energy_eV_per_atom": -0.725, "structure_is_from": "OQMD"}, {"formula": "C", "share_of_atoms": 0.182}, {"formula": "N2", "space_group": "P4_2/mnm", "share_of_atoms": 0.114, "formation_energy_eV_per_atom": -0.047, "structure_is_from": "the Materials Project"}, {"formula": "Cu", "share_of_atoms": 0.097}], "energy_above_that_mixture_meV_per_atom": 222}, "measured": ["Measured at an unlisted temperature: a = 6.814 Å, b = 6.258 Å, c = 13.622 Å and β = 98.91° (Gural'skiy et al., Dalton Transactions, 2009; COD 7000958). The relaxed volume is 3.4% smaller. In the measured cell, the relaxed fractional coordinates put every atom but H within 0.13 Å of its measured place, and every H within 0.29 Å. A measured place of H is often rough, above all where it was found with X-rays, which hardly see H and put it too near the atom that it is bonded to.", "Measured: volume 13.04 Å³/atom (296 K, diffraction)."], "structure": {"cell": {"a": 6.801, "b": 6.106, "c": 13.474, "beta": 97.95}, "sites": [["Cu", "4e", 0.1032, 0.0949, 0.3389], ["Cu", "4e", 0.1721, 0.1468, 0.0493], ["C", "4e", 0.3987, 0.7083, 0.3417], ["C", "4e", 0.4566, 0.6339, 0.9241], ["N", "4e", 0.3384, 0.0389, 0.4308], ["N", "4e", 0.3815, 0.1763, 0.5103], ["H", "4e", 0.2579, 0.632, 0.3527], ["H", "4e", 0.375, 0.7101, 0.7689], ["H", "4e", 0.511, 0.5811, 0.3412], ["Cl", "4e", 0.1176, 0.1946, 0.7024], ["Cl", "4e", 0.1259, 0.7168, 0.5681]], "relaxed_in": "r²SCAN+rVV10", "before_relaxation": {"source": "a measured one from the Crystallography Open Database", "space_group": "P2_1/c", "cell": {"a": 6.814, "b": 6.258, "c": 13.622, "beta": 98.91}, "sites": [["Cu", "4e", 0.0877, 0.1038, 0.3407], ["Cu", "4e", 0.1637, 0.1537, 0.0521], ["C", "4e", 0.3966, 0.7258, 0.3387], ["C", "4e", 0.455, 0.6251, 0.9229], ["N", "4e", 0.3336, 0.0401, 0.4331], ["N", "4e", 0.3787, 0.168, 0.5129], ["H", "4e", 0.2667, 0.6695, 0.342], ["H", "4e", 0.3946, 0.6991, 0.7771], ["H", "4e", 0.4905, 0.6107, 0.3424], ["Cl", "4e", 0.1231, 0.1884, 0.706], ["Cl", "4e", 0.1385, 0.7104, 0.5672]]}}, "notes_on_the_results": {"notes": ["DFT reaches this structure both by itself and after a learned potential has taken the relaxation's first steps. No distortion of lower symmetry was looked for, except any that an order of spins or orbitals brings, so the crystal may be unstable against one.", "With a gap as narrow as this crystal's, r²SCAN+rVV10 can put the wrong valley lowest, as it does in Ge.", "Through its 1 N and 3 Cl, Cu1 shares corners with 6 Cu (Cu–Cl–Cu 83 to 129°). Through its 1 N and 3 Cl, Cu2 shares an edge with 1 Cu, and corners with 4 Cu (Cu–Cl–Cu 83 to 129°). That count leaves out C.", "The relaxed crystal is itself among the listed phases, and the Materials Project or the COD lists a sample in its space group.", "No lower state came from starting with parallel or opposed spins.", "The band gap is indirect, from the zone-boundary point k = (0.5, 0, 0) to a point near k = (0, 0.3, 0). The least direct gap lies at a point near k = (0, 0.17, 0). Here k is in the reciprocal axes of the conventional cell."]}, "run_times": {"relaxation_and_ground_state": ["The learned potential PET-MAD, first guess at the structure, which DFT may not use (44 atoms): 26 s on 4 vCPUs (AMD EPYC).", "r²SCAN+rVV10 single point, 7 runs (44 atoms): from 10 s (24 k-points, light settings) to 24 s (96 k-points) on 16 vCPUs (AMD EPYC), summing to 2.1 min.", "r²SCAN+rVV10 relaxation, 2 runs (44 atoms): 19 s (18 k-points, 7 steps) and 57 s (36 k-points, 11 steps) on 16 vCPUs.", "r²SCAN+rVV10 single point with band energies, 2 runs (44 atoms, 50 k-points): 16 s (bands at 23 k-points) and 37 s (bands at 93 k-points) on 16 vCPUs (AMD EPYC).", "Together these used 69 vCPU-minutes."]}}